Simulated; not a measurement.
{"formula": "Sr2LaFe3O9", "space_group": "P-3m1", "property": "refractive index and optical absorption", "method": {"name": "r²SCAN+U by independent particles, moved to HSE06's gap, without excitons, local fields, phonons or spin–orbit coupling", "program": "dft", "known_error": "We have no test on magnets, and in our tests on 54 other crystals with direct gaps over 1.2 eV, it missed the refractive index measured below the gap by 3% on average."}, "notes": ["HSE06 can hold up moments and open a false gap in a compound that is really a metal, as many with one d electron or a mixed valence are.", "The onsets share the error of HSE06's gap. In our tests on 44 magnetic insulators of 3d metals, HSE06 missed the measured gap, mostly an edge of absorption, by 0.7 eV on average, and was usually too wide.", "The remaining notes are on the crystal's structure and ground state.", "In our tests on oxides, the gap in r²SCAN with a U missed measured ones by 0.5 eV on average, and was about as often too wide as too narrow.", "r²SCAN+U can choose the wrong magnetic order, or give one to a crystal that really has none."], "caution": "Some of these results are doubtful; see the notes after them.", "values": {"refractive_index_at_long_wavelengths": 3.89, "electronic_permittivity": 15.2, "refractive_index_at_589_nm": 1.74, "refractive_index_at_589_nm_by_polarisation": {"across c": 1.79, "along c": 1.84}, "birefringence_at_long_wavelengths": 1.086, "birefringence_at_589_nm": 0.055, "abbe_number": null, "onset_of_direct_absorption_at_1_per_μm_eV": 0.67, "onset_above_band_gap_eV": 0.03, "onset_of_direct_absorption_at_10_per_μm_eV": 0.71, "direct_absorption_at_589_nm_per_μm": 53, "efficiency_of_an_ideal_solar_cell_0.5_μm_thick_by_direct_absorption_percent": 20.5}, "structure": {"cell": {"a": 5.478, "c": 6.712}, "sites": [["Sr", "2d", "1/3", "2/3", 0.3353], ["La", "1a", 0, 0, 0], ["Fe", "1b", 0, 0, 0.5], ["Fe", "2d", "1/3", "2/3", 0.8296], ["O", "3e", 0.5, 0, 0], ["O", "6i", 0.1655, 0.8345, 0.675]], "relaxed_in": "r²SCAN+U (U = 2.5 eV on Fe)", "starting_structure": "a calculated one from the Materials Project"}, "ground_state": {"method": "r²SCAN+U", "program": "dft", "energy_above_hull_meV_per_atom": 2, "magnetic_order": "antiferromagnetic", "kind_of_order_is_decided_in_this_method": false}, "notes_on_the_results": {"notes": ["Every transition is moved up by 0.42 eV, which makes the least direct gap 0.67 eV, as in HSE06. The band gap in HSE06 is 0.64 eV, and without phonons nothing is absorbed between the two.", "The transition across r²SCAN+U's least direct gap is weak: its Kane energy 2|p|²/m is 0.60 eV, as a mean over polarisations (0.89 across c and 0.03 along c). The first transition at that point whose mean Kane energy is 1 eV or more lies 1.31 eV higher. But absorption is strong just above that gap, so the transition across the least direct gap doesn't describe the edge.", "Some polarisation reaches 1 per μm at 0.67 eV, and at 0.81 eV all of them do, a spread of 0.14 eV. By axis, it is first reached at 0.67 eV across c and 0.81 eV along c.", "Up to 8 eV, the mean ε₂, smoothed, has peaks of 16 at 0.8 eV, 14 at 2.0 eV, 7.2 at 3.8 eV and 3.7 at 7.3 eV.", "Light of 589 nm lies above the direct gap, so the index there is the real part of a complex one, which we haven't tested and which can change fast with the wavelength. The mean index doesn't rise from 656 nm to 486, where it is 3.79 and 1.90, so it has no Abbe number.", "Sunlight (AM1.5G) offers 61.2 mA/cm² above the band gap of 0.64 eV, of which a film 500 nm thick on a mirror, with no reflection at its front, absorbs 61.1. With only the radiative loss of a perfect absorber with that gap, a film's efficiency would be 20.5%. That is as uncertain as the absorption near the edge.", "The shift exceeds the gap that it corrects, so the strength of the absorption near the edge is uncertain. Where that absorption is strong, the index is uncertain too, even at long wavelengths. In a magnet one shift for all transitions is crude, and those within an ion's own shell, which colour many such crystals, are missing. Its magnetic order, with its orbitals, has less symmetry than the given structure, and so adds to any difference between polarisations. Domains, or warmth, would average that part out. r²SCAN+U misplaces the f levels of La, so the transitions from or to them are unreliable.", "The remaining notes are on the crystal's structure and ground state.", "The magnetic order is undecided, since a last start reached a state below the one that is given, and no other orders were tried there.", "Relaxed from bonds that are long and short in turn from ion to ion, which the starting structure's symmetry forbids, the crystal reaches a state with opposed spins that lies 15.6 meV per Fe below the state that is given, with a gap of about 0.3 eV. That shifts atoms by up to 0.21 Å, and the gain includes any tilts or other moves that come with it. So it would distort, and the values are the undistorted crystal's.", "In its magnetic order, a distortion shifts atoms by up to 0.04 Å, which is averaged out in the structure that is given."]}, "run_times": {"this_property": ["HSE06 single point with band energies, 2 runs (30 atoms, 36 k-points, spin-polarised): 2.8 min (bands at 4 k-points) and 5.2 min (bands at 9 k-points) on 16 vCPUs (AMD EPYC).", "PBEsol+U single point (30 atoms, 9 k-points, spin-polarised): 13 s on 4 vCPUs (AMD EPYC).", "HSE06 single point (30 atoms, 36 k-points, spin-polarised): 4.0 min on 16 vCPUs (AMD EPYC).", "r²SCAN+U single point with independent-particle optics, 2 runs (30 atoms, 144 k-points, spin-polarised): 55 s (1 k-point for the optics, 108 empty bands) and 49 min (154 empty bands) on 16 vCPUs (AMD EPYC).", "Together these used 17 vCPU-hours."]}}